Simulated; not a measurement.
{"formula": "Ba4MnGa2S6F4", "space_group": "Cmce", "property": "surface energy and band edges", "of": {"face": "(2 0 1)", "terminations": ["half a plane of S, with Ba at 0.51 Å beneath it as cut", "half a plane of S, with S at 0.45 Å and Ga at 0.58 Å beneath it as cut"]}, "method": {"name": "r²SCAN on a slab", "program": "dft"}, "notes": ["The cut leaves half of one plane on each side, and a face that ends in a whole plane can have very different values.", "The cut breaks 10.2 Ba–S (3.24 to 3.74 Å), 4.1 Ba–F (2.64 to 2.70 Å), 2.6 Mn–S (2.61 to 2.68 Å) and 1.5 Ga–S (2.24 Å) bonds per nm², for the two new faces together.", "The slab's two sides differ, so its energy and stress are their means, and any pair of numbers is in the order of the terminations.", "The slab is bare and stoichiometric. A learned potential (PET-OMat) chose its cut.", "The remaining notes are on the crystal's structure and ground state.", "r²SCAN can choose the wrong magnetic order, or give one to a crystal that really has none."], "caution": "Some of these results are doubtful; see the notes after them.", "values": {"mean_surface_energy_J_per_m2": null, "ionisation_energy_eV": null, "electron_affinity_eV": null}, "structure": {"cell": {"a": 18.794, "b": 6.157, "c": 12.826}, "sites": [["Ba", "16g", 0.1724, 0.2341, 0.3744], ["Mn", "4a", 0, 0, 0], ["Ga", "8f", 0, 0.1438, 0.6737], ["S", "8f", 0, 0.2305, 0.3431], ["S", "16g", 0.1, 0.2235, 0.1029], ["F", "8d", 0.2475, 0, 0], ["F", "8e", 0.25, 0.4827, 0.25]], "relaxed_in": "r²SCAN", "starting_structure": "a measured one from the Crystallography Open Database", "slab": {"atoms": 204, "thickness_A": 22.7, "surface_cell": {"a": 12.31, "b": 16.2, "gamma": 101.0}}}, "ground_state": {"method": "r²SCAN", "program": "dft", "energy_above_hull_meV_per_atom": 0, "magnetic_order": "antiferromagnetic"}, "notes_on_the_results": {"notes": ["As cut, the slab has an electric field inside, from a polar cut or from charge that passes between its sides, and it wasn't relaxed. Another termination of this face needn't have one. Such a field tilts a slab's levels, and makes its energy depend on its thickness. So its figures are unreliable, and none is given as a value.", "The remaining notes are on the crystal's structure and ground state.", "Without a U, the gap in r²SCAN of a compound with moments on an open d shell can be several times too narrow."], "on_the_method": {"known_error": "None applies, since it gives no value."}}, "run_times": {"this_property": ["The learned potential PET-OMat, first guess at the structure, which DFT may not use (68 atoms): 10 s on 4 vCPUs (AMD EPYC).", "The learned potential PET-OMat, screening and relaxations of candidate slabs, 5 runs: from 12 s (at most 96 atoms) to 5.4 min (at most 200 atoms, 7 faces) on 16 vCPUs (AMD EPYC), summing to 12 min.", "r²SCAN single point, 15 runs (spin-polarised): from 28 s (68 atoms, 2 k-points, cell with vacuum) to 15 min (204 atoms, 4 k-points, cell with vacuum) on 16 vCPUs (AMD EPYC), summing to 77 min.", "r²SCAN single point, 5 runs (spin-polarised): from 5.0 min (68 atoms, 180 k-points) to 50 min (204 atoms, 25 k-points, cell with vacuum) on 32 vCPUs, summing to 2.5 h.", "r²SCAN relaxation in a fixed cell, 5 runs (spin-polarised, cell with vacuum): from 96 s (68 atoms, 4 k-points, 6 steps) to 8.5 min (136 atoms, 4 k-points, 8 steps) on 16 vCPUs (AMD EPYC), summing to 22 min.", "r²SCAN relaxation in a fixed cell (204 atoms, 4 k-points, spin-polarised, cell with vacuum, 8 steps): 9.4 min on 32 vCPUs (AMD EPYC).", "r²SCAN single point with band energies, 4 runs (spin-polarised): from 28 s (68 atoms, 6 k-points, bands at 1 k-point) to 31 min (204 atoms, 4 k-points, bands at 14 k-points, cell with vacuum) on 16 vCPUs (AMD EPYC), summing to 72 min.", "HSE06 single point with band energies (68 atoms, 4 k-points, bands at 2 k-points, spin-polarised): 2.4 min on 32 vCPUs (AMD EPYC).", "HSE06 single point, 2 runs (spin-polarised, cell with vacuum): 2.8 min (68 atoms, 2 k-points) and 5.3 min (136 atoms, 1 k-point) on 16 vCPUs (AMD EPYC).", "Together these used 138 vCPU-hours.", "These runs were for 6 cuts of its faces together."]}}